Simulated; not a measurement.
{"formula": "TiTaInC", "space_group": "P-6m2", "property": "electric field gradients and quadrupole couplings", "method": {"name": "r²SCAN", "program": "dft", "known_error": "In our tests on 74 crystals, 83 quadrupole couplings of various elements lay typically 10% from the measured ones, and within 25% four times in five, though small ones can be far off."}, "notes": ["The gradients are for atoms at rest. Vzz is the tensor's principal value of largest size. A coupling is the size of eQVzz/h, for the isotope's tabulated quadrupole moment Q (Stone, IAEA, INDC(NDS)-0833, 2021). A site's number counts its element's sites in the structure's order.", "Spin–orbit coupling is left out, which can move the gradients at and beside Ta and In. In our tests it moved some heavy elements' by next to nothing, and Bi's in Bi₂Se₃ by over half."], "caution": "Some of these results are doubtful; see the notes after them.", "values": {"sites": {"Ti": {"Vzz_1e21_V_per_m2": 1.97, "asymmetry": 0.0, "isotope": "49Ti", "quadrupole_coupling_size_MHz": 11.8, "highest_NQR_line_MHz": 2.52}, "Ta": {"Vzz_1e21_V_per_m2": 12.9, "asymmetry": 0.0, "isotope": "181Ta", "quadrupole_coupling_size_MHz": 987, "highest_NQR_line_MHz": 211}, "In1": {"Vzz_1e21_V_per_m2": -19.9, "asymmetry": 0.0, "Vzz_axis": "along c", "isotope": "115In", "quadrupole_coupling_size_MHz": 371, "highest_NQR_line_MHz": 61.8}, "In2": {"Vzz_1e21_V_per_m2": -22.5, "asymmetry": 0.0, "Vzz_axis": "along c", "isotope": "115In", "quadrupole_coupling_size_MHz": 421, "highest_NQR_line_MHz": 70.1}, "C": {"Vzz_1e21_V_per_m2": 0.18, "asymmetry": 0.0}}}, "structure": {"cell": {"a": 3.118, "c": 14.391}, "sites": [["Ti", "2g", 0, 0, 0.3327], ["Ta", "2h", "1/3", "2/3", 0.1687], ["In", "1a", 0, 0, 0], ["In", "1d", "1/3", "2/3", 0.5], ["C", "2i", "2/3", "1/3", 0.2557]], "relaxed_in": "r²SCAN", "starting_structure": "a calculated one from the Open Quantum Materials Database"}, "ground_state": {"method": "r²SCAN", "program": "dft", "energy_above_hull_meV_per_atom": 0, "magnetic_order": "none"}, "notes_on_the_results": {"notes": ["By Löwdin's projections, In1's p orbital along the axis of Vzz holds 1.01 electrons, and the two across it 0.66 each on average; In2's p orbital along the axis of Vzz holds 1.07 electrons, and the two across it 0.67 each on average. These counts move charge from anions to cations, so they compare only between sites with like neighbours, and to about 0.03 electron. In our tests such counts followed large changes of a gradient, but not always those of about 10%.", "At Ti, Ta and C, a coarser mesh of k-points may change the gradient by up to a quarter, or by 0.04 × 10²¹ V/m² where it is small."]}, "run_times": {"this_property": ["r²SCAN single point with electric field gradients (8 atoms, 4,056 k-points): 17 s on 16 vCPUs (AMD EPYC).", "r²SCAN single point with electric field gradients (8 atoms, 2,000 k-points): 28 s on 4 vCPUs (AMD EPYC).", "r²SCAN single point (8 atoms, 1,024 k-points): 26 s on 4 vCPUs (AMD EPYC).", "Together these used 8.1 vCPU-minutes."]}}